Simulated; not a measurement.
{"formula": "FeOs2O8", "space_group": "P-3", "property": "magnetic ordering temperature, exchange couplings and magnons", "method": {"name": "r²SCAN linear response, with a classical Monte Carlo", "program": "The DFT code and UppASD 6.0.2"}, "notes": ["These values belong to the calculated collinear order, which may well not be the real one, and another order would have others.", "The spins are turned slightly, with all the electrons free to relax, and the energy is mapped on E = −Σ J e·e over pairs of unit vectors, so a positive J favours parallel spins.", "The Curie–Weiss temperature is much rougher than an ordering temperature, and can have the wrong sign where couplings compete.", "A coupling's neighbours are the number of such pairs that an atom of its first site has, on average.", "An element's sites are numbered as they come in the structure.", "The values leave out spin–orbit coupling.", "The remaining notes are on the crystal's structure and ground state.", "Without a U, r²SCAN+rVV10 can turn an insulating oxide or halide with moments into a metal.", "The magnetic orders were compared without spin–orbit coupling, which is strong on Os, and can change which is lowest.", "r²SCAN+rVV10 can give a metal moments that are too large, or that the real one lacks, and can choose the wrong order."], "caution": "Some of these results are doubtful; see the notes after them.", "structure": {"cell": {"a": 5.144, "c": 6.994}, "sites": [["Fe", "1a", 0, 0, 0], ["Os", "2d", "1/3", "2/3", 0.2627], ["O", "2d", "1/3", "2/3", 0.5069], ["O", "6g", 0.0397, 0.3302, 0.1658]], "relaxed_in": "r²SCAN+rVV10", "starting_structure": "a calculated one, made by putting other elements into a structure from the Materials Project or the Crystallography Open Database and relaxing it with the learned potential PET-OMat"}, "values": {"curie_temperature_K": 630, "mean_field_temperature_K": 992, "curie_weiss_temperature_K": 992, "model_keeps_the_order": true, "magnon_bandwidth_meV": 368, "spin_wave_stiffness_meV_Å2": 795, "exchange_stiffness_pJ_per_m": 4.0, "mean_spins_with_what_they_induce_μB": {"Fe": 2.0}, "chief_couplings": [{"pair": "Fe–Fe", "distance_Å": 5.14, "neighbours": 6, "J_meV": 38.7}, {"pair": "Fe–Fe", "distance_Å": 8.68, "neighbours": 12, "J_meV": 0.27}, {"pair": "Fe–Fe", "distance_Å": 8.91, "neighbours": 6, "J_meV": 1.6}, {"pair": "Fe–Fe", "distance_Å": 10.29, "neighbours": 6, "J_meV": 1.4}]}, "ground_state": {"method": "r²SCAN+rVV10", "program": "dft", "energy_above_hull_meV_per_atom": 164, "magnetic_order": "ferrimagnetic", "kind_of_order_is_decided_in_this_method": false}, "notes_on_the_results": {"notes": ["An oxide or a halide without a gap is often a false metal, whose couplings can be far from the real crystal's.", "In this calculation it is a metal. The moments on Os (0.58 μB) and O1 (0.11 μB) count as induced, and not as spins. Induced moments are by Hirshfeld's partitioning.", "All of one atom's couplings add up to: Fe +256 meV. The model fades them out between 12 and 24 Å, and each sum is of the faded ones, though the chief couplings are given whole.", "In the model this order is stable against every small turn, so no spiral, canting or other order lies lower.", "The magnons are from linear spin-wave theory without anisotropy. Their stiffness is the geometric mean of three principal values that run from 120 to 2000 meV Å². The higher magnons would be broadened by the electrons' spin flips.", "The response is on a k-mesh of 648 points, with a smearing of 0.1 eV.", "A metal's distant couplings converge slowly. In our test on 142 metals of up to 16 atoms, by the force theorem, a k-mesh 1.5 times as fine, with the couplings faded out by 36 Å, changed the mean-field temperature by a median 1%. It changed those stiffnesses and magnon speeds that we would give as values by a median 3%, and one in ten by over 14%, and it reversed the order's stability against small turns in 9 of the metals.", "The remaining notes are on the crystal's structure and ground state.", "The magnetic order is undecided, since the lowest states are too close to rank with confidence."]}, "run_times": {"this_property": ["r²SCAN single point (11 atoms, 81 k-points, spin-polarised, light settings): 13 s on 4 vCPUs (Intel Xeon).", "r²SCAN single point with exchange couplings (11 atoms, 648 k-points, spin-polarised): 9.3 min on 4 vCPUs (Intel Xeon).", "UppASD, classical Heisenberg Monte Carlo temperature scan with the model's ground state and spin waves (1 spin and 189 couplings per cell, supercells of some thousands of spins): 3.9 min on 2 vCPUs (Intel Xeon).", "Together these used 46 vCPU-minutes."]}}